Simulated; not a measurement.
{"material": "Al0.67Sc0.33N with La on 8.33% of the cation sites, as a (0001) film at +2% biaxial strain", "series": ["Wurtzites with 4 La on cation sites, in a cell of 48 formula units, as a film at +2% strain: the host changes", "Al0.67Sc0.33N with 4 X on cation sites, in a cell of 48 formula units, as a film at +2% strain: the element X changes", "Al0.67Sc0.33N with 4 La on cation sites, in a cell of 48 formula units, as a film: the strain changes", "Al0.67Sc0.33N with n La on cation sites, in a cell of 48 formula units, as a film at +2% strain: the number n changes"], "method": "Plane-wave PAW DFT in our DFT code, with static nuclei, in a neutral periodic cell of 48 formula units, Al28Sc16La4N48. Structures were searched with the learned potential PET-MAD, which also proposed the steps, and relaxed on r²SCAN+rVV10's forces at the k-point (¼, ¼, ¼). Values in r²SCAN, PBEsol and LDA are each relaxed again in that functional, on its own lattice, and HSE06's are single points on the r²SCAN+rVV10 structures. Energies, gaps and charges are taken on four k-points that include Γ, after a search for lower electronic states, which also tries spin in the main method, and in the others if the gap is narrow. A gap is between the last filled and the first empty level there, a defect's included. The smooth cutoff is centred at 570 eV, or 510 eV in HSE06. The film is a bulk cell with no surfaces, whose plane is held at this strain from the same composition's stress-free wurtzite phase (positive is tensile). Its height is free. The cations are in one fixed quasi-random arrangement. Coordinations are Hoppe's effective ones, with their weighted bond lengths. The layered structure is the wurtzite's own cell, relaxed with each column's mean buckling held at zero, so it needn't be a minimum. Two cells' levels are lined up by the mean electrostatic potential at their N atoms. There is no vibrational, surface or interface energy.", "known_errors": ["The checks against measurements give mean differences, for r²SCAN+rVV10 unless another method is named. Our marks were set beforehand. A value's is in brackets, and changes between compositions or stresses have to be within 50% of their size, with 80% going the right way.", "The lattice constant a, against AlScN and GaScN films: 0.8% off on 13 values (mark 1%); the changes are 31% off; 9 of 9 go the right way. This met our marks.", "The ratio c/a, against AlScN, AlBN, GaScN and ZnMgO films: 0.9% off on 20 values (mark 1.5%); the changes are 33% off; 12 of 12 go the right way. This met our marks.", "The HSE06 gap, against AlScN, AlBN, AlYN and ZnMgO films: 12% off on 13 values (mark 10%); the changes are 39% off; 7 of 8 go the right way. This missed our marks.", "The dopant's share past which rock salt is lower than wurtzite, against where it first appears in films: 33% off on 4 values (mark 25%). This missed our marks. It's 49% against 35 to 40% in AlScN, 37% against 58% in ZnMgO, and 19% against 30% in AlCrN.", "Other dopants weren't checked, nor the effects of vacancies or strain.", "VASP's r²SCAN+rVV10 differs by 1% on 7 energies (of 339 meV per formula unit on average).", "In undoped crystals, on 33 energies (of 350 meV per formula unit on average), the differences from the RPA are 3% for r²SCAN+rVV10, 5% for r²SCAN, 9% for PBEsol, 6% for LDA and 4% for HSE06.", "A doped cell's stress-free phases are searched twice, the second time harder. So a lower form may remain.", "Another quasi-random arrangement of the dopants changed 36 energies between phases by 5% on average, and 27 meV per formula unit at most."], "energy_over_the_wurtzite_phase_meV_per_formula_unit": {"layered hexagonal (held flat)": {"r²SCAN+rVV10": 193.8, "r²SCAN": 200.6, "PBEsol": 155.2, "LDA": 155.0, "HSE06": 191.4, "methods_agree_on_the_sign": "yes"}}, "lowest_of_these": {"r²SCAN+rVV10": "wurtzite", "r²SCAN": "wurtzite", "PBEsol": "wurtzite", "LDA": "wurtzite", "HSE06": "wurtzite"}, "changes": {"from": "Al0.67Sc0.33N with La on 8.33% of the cation sites, as a (0001) film at 0% biaxial strain", "the layered hexagonal (held flat) phase's energy over the wurtzite phase's, in meV per formula unit": {"r²SCAN+rVV10": -112.3, "r²SCAN": -110.5, "PBEsol": -107.0, "LDA": -109.9, "HSE06": -111.0, "methods_agree_on_the_sign": "yes"}, "the wurtzite phase's gap, in eV": {"r²SCAN+rVV10": -0.12, "r²SCAN": -0.1, "PBEsol": -0.11, "LDA": -0.17, "HSE06": -0.12, "methods_agree_on_the_sign": "yes"}, "the wurtzite phase's last filled and first empty levels, in eV": {"HSE06": [0.04, -0.08]}}, "phases": {"wurtzite": {"search": "PET-MAD relaxed 17 starts, of which 17 kept this phase, and r²SCAN+rVV10 refined 1.", "r²SCAN+rVV10": {"a_A": 3.396, "c_A": 4.976, "c_over_a": 1.465, "mean_u": 0.4077, "least_and_most_buckling_of_a_column_A": [0.13, 0.62], "volume_per_cation_site_A3": 24.85, "by_element": {"Al": {"coordination": 3.9, "bond_A": 1.933, "bader_charge_e": 2.48}, "Sc": {"coordination": 4.1, "bond_A": 2.114, "bader_charge_e": 1.88}, "La": {"coordination": 4.2, "bond_A": 2.361, "bader_charge_e": 1.8}, "N": {"coordination": 3.6, "bond_A": 1.988, "bader_charge_e": -2.23}}, "mean_stress_in_the_plane_GPa": 4.6}, "r²SCAN": {"a_A": 3.4, "c_A": 4.994}, "PBEsol": {"a_A": 3.4, "c_A": 4.939}, "LDA": {"a_A": 3.374, "c_A": 4.887}, "gap_eV": {"r²SCAN+rVV10": 2.86, "r²SCAN": 2.9, "PBEsol": 2.42, "LDA": 2.38, "HSE06": 3.69}}, "layered hexagonal (held flat)": {"r²SCAN+rVV10": {"a_A": 3.396, "c_A": 4.586, "c_over_a": 1.35, "mean_u": 0.5, "least_and_most_buckling_of_a_column_A": [0.0, 0.0], "volume_per_cation_site_A3": 22.9, "by_element": {"Al": {"coordination": 3.7, "bond_A": 1.909, "bader_charge_e": 2.5}, "Sc": {"coordination": 4.3, "bond_A": 2.082, "bader_charge_e": 1.86}, "La": {"coordination": 4.6, "bond_A": 2.311, "bader_charge_e": 1.74}, "N": {"coordination": 3.6, "bond_A": 1.968, "bader_charge_e": -2.23}}, "mean_stress_in_the_plane_GPa": -12.6}, "r²SCAN": {"a_A": 3.4, "c_A": 4.605}, "PBEsol": {"a_A": 3.4, "c_A": 4.552}, "LDA": {"a_A": 3.374, "c_A": 4.502}, "gap_eV": {"r²SCAN+rVV10": 1.45, "r²SCAN": 1.49, "PBEsol": 1.08, "LDA": 1.02, "HSE06": 2.14}, "last_filled_and_first_empty_levels'_shifts_from_the_wurtzite_phase_eV": {"HSE06": [0.81, -0.74]}}}, "r²SCAN+rVV10_structure_of_the_wurtzite_phase": {"cell_A": [[10.188, 0.0, 0.0], [0.0, 11.764, 0.0], [0.0, 0.0, 9.951]], "fractional_positions": {"Al": "0.9983 0.0080 0.0029; 0.1630 0.2363 0.0171; 0.9972 0.1516 0.2551; 0.9941 0.9995 0.5016; 0.1536 0.2406 0.4974; 0.9963 0.1463 0.7512; 0.1623 0.9288 0.2527; 0.9968 0.4985 0.5144; 0.9958 0.6738 0.7515; 0.1603 0.9232 0.7530; 0.3373 0.1681 0.2653; 0.5088 0.4054 0.2754; 0.5116 0.2417 0.5042; 0.3347 0.4925 0.0274; 0.4996 0.7639 0.0012; 0.5093 0.9254 0.2564; 0.5099 0.7601 0.5037; 0.4991 0.9162 0.7468; 0.8377 0.2350 0.0146; 0.6651 0.1604 0.2570; 0.6707 0.9972 0.5054; 0.8343 0.2290 0.4985; 0.6725 0.1526 0.7473; 0.8258 0.9288 0.2546; 0.6734 0.5073 0.4956; 0.8316 0.7567 0.5216; 0.6650 0.6857 0.7429; 0.8365 0.9259 0.7474", "Sc": "0.1665 0.3994 0.2427; 0.0014 0.4940 0.0077; 0.1691 0.7594 0.9758; 0.1660 0.7571 0.5169; 0.3253 0.0025 0.0070; 0.4927 0.2499 0.9878; 0.3342 0.9950 0.4784; 0.3309 0.1533 0.7288; 0.5010 0.4192 0.7127; 0.3427 0.6825 0.2315; 0.3350 0.5061 0.4696; 0.3500 0.6723 0.7508; 0.6655 0.0034 0.9901; 0.8314 0.4010 0.2530; 0.8292 0.7701 0.9771; 0.6632 0.6813 0.2583", "La": "0.1840 0.4045 0.7569; 0.9971 0.6851 0.2510; 0.8268 0.3960 0.7439; 0.6475 0.5094 0.9977", "N": "0.9955 0.9973 0.1962; 0.1651 0.2201 0.2075; 0.9957 0.1572 0.4427; 0.1510 0.4065 0.4649; 0.9999 0.9918 0.6915; 0.1466 0.2179 0.6828; 0.0009 0.1673 0.9484; 0.1780 0.4030 0.0085; 0.9978 0.4906 0.2131; 0.1852 0.7823 0.1842; 0.9882 0.6652 0.4904; 0.1465 0.9221 0.4414; 0.0028 0.5179 0.7106; 0.1615 0.7591 0.7301; 0.9954 0.6679 0.9526; 0.1512 0.9353 0.9412; 0.3385 0.0066 0.2289; 0.5023 0.2486 0.2108; 0.3361 0.1790 0.4592; 0.5175 0.4055 0.4686; 0.3308 0.9798 0.6929; 0.5188 0.2352 0.6954; 0.3166 0.1691 0.9427; 0.4602 0.4134 0.9263; 0.3531 0.4910 0.2248; 0.5053 0.7757 0.1900; 0.3467 0.6888 0.4489; 0.5206 0.9148 0.4456; 0.3440 0.5171 0.6707; 0.5134 0.7653 0.6906; 0.3498 0.6550 0.9742; 0.4885 0.9143 0.9376; 0.6640 0.0064 0.2029; 0.8330 0.2223 0.2054; 0.6673 0.1581 0.4481; 0.8346 0.4081 0.4765; 0.6643 0.9941 0.7012; 0.8359 0.2035 0.6838; 0.6783 0.1744 0.9385; 0.8389 0.3937 0.9916; 0.6580 0.4984 0.2404; 0.8112 0.7809 0.1862; 0.6742 0.6763 0.4660; 0.8329 0.9179 0.4518; 0.6581 0.5287 0.6966; 0.8336 0.7627 0.7140; 0.6513 0.6977 0.9335; 0.8455 0.9412 0.9350"}}, "run_times": ["one phase's search with PET-MAD, and its r²SCAN+rVV10 relaxations in our DFT code, 2 runs (96 atoms): 187 to 285 s each on 8 vCPUs (AMD EPYC).", "one phase's r²SCAN+rVV10 relaxations in our DFT code as a clamped film, with starts and steps from PET-MAD (96 atoms): 275 s on 8 vCPUs (Intel Xeon).", "one route's r²SCAN+rVV10 relaxations and elastic bands in our DFT code, with starts and steps from PET-MAD (96 atoms): 1,047 s on 8 vCPUs (Intel Xeon).", "r²SCAN+rVV10 single points in our DFT code, with a search for lower electronic states and Bader charges (96 atoms): 745 s on 8 vCPUs (Intel Xeon).", "the phases, bands and saddle relaxed again in r²SCAN, in our DFT code, with steps from PET-MAD (96 atoms): 329 s on 8 vCPUs (AMD EPYC).", "r²SCAN single points in our DFT code, with a search for lower electronic states (96 atoms): 655 s on 8 vCPUs (Intel Xeon).", "the phases, bands and saddle relaxed again in PBEsol, in our DFT code, with steps from PET-MAD (96 atoms): 1,928 s on 8 vCPUs (Intel Xeon).", "PBEsol single points in our DFT code, with a search for lower electronic states (96 atoms): 264 s on 8 vCPUs (Intel Xeon).", "the phases, bands and saddle relaxed again in LDA, in our DFT code, with steps from PET-MAD (96 atoms): 1,467 s on 8 vCPUs (Intel Xeon).", "LDA single points in our DFT code, with a search for lower electronic states (96 atoms): 59 s on 8 vCPUs (AMD EPYC).", "HSE06 single points in our DFT code, with a search for lower electronic states (96 atoms): 64 s on one H100."]}